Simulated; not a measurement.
{"formula": "NaGe2N3", "space_group": "Cmc2_1", "property": "infrared spectrum", "method": {"name": "r²SCAN, from the harmonic vibrations at Γ and the Born charges", "program": "dft", "known_error": "In our tests of r²SCAN on 200 measured infrared and Raman lines of 41 crystals, half of the frequencies were within 1.6% and nine in ten within 7%, soft ones worst, but no intensity was compared with a measurement."}, "notes": ["By symmetry, the optical modes are 8A2, seen in Raman spectra alone; and 9A1 + 7B1 + 9B2, seen in both Raman and infrared spectra.", "Only a few kinds of bond are examined in naming a mode's motion, so it may also stretch others.", "The lines are at their harmonic, transverse frequencies. Stability away from Γ wasn't calculated. Intensities are areas, averaged over directions and for a mole of the formula as it's written. A relative one has the largest as 100, and is null where symmetry forbids the line. Brackets give the direction of the field that is absorbed. Only the main shares of the kinetic energy are given.", "The remaining notes are on the crystal's structure and ground state.", "The gap in r²SCAN is typically 20 to 30% too narrow, by our tests."], "caution": "Some of these results are doubtful; see the notes after them.", "values": {"infrared_active_lines": 25, "strongest_line_cm-1": 668, "its_intensity_km_per_mol": 1160, "total_intensity_km_per_mol": 5534, "highest_polar_longitudinal_frequency_cm-1": 996, "lines": [{"frequency_cm-1": 156, "symmetry": "A1 (∥ c)", "relative_intensity": 0, "raman_active": true, "kinetic_energy": "Ge 65%, Na 18%, N 18%"}, {"frequency_cm-1": 163, "symmetry": "A2", "relative_intensity": null, "raman_active": true, "kinetic_energy": "Ge 56%, Na 31%"}, {"frequency_cm-1": 188, "symmetry": "A1 (∥ c)", "relative_intensity": 2, "raman_active": true, "kinetic_energy": "Na 85%"}, {"frequency_cm-1": 206, "symmetry": "B2 (∥ b)", "relative_intensity": 0, "raman_active": true, "kinetic_energy": "Na 87%"}, {"frequency_cm-1": 212, "symmetry": "A2", "relative_intensity": null, "raman_active": true, "kinetic_energy": "Na 59%, Ge 37%"}, {"frequency_cm-1": 217, "symmetry": "B2 (∥ b)", "relative_intensity": 0, "raman_active": true, "kinetic_energy": "Na 75%, Ge 17%"}, {"frequency_cm-1": 228, "symmetry": "B1 (∥ a)", "relative_intensity": 2, "raman_active": true, "kinetic_energy": "Na 73%, Ge 25%"}, {"frequency_cm-1": 242, "symmetry": "A1 (∥ c)", "relative_intensity": 1, "raman_active": true, "kinetic_energy": "Na 51%, N 26%, Ge 23%"}, {"frequency_cm-1": 245, "symmetry": "B1 (∥ a)", "relative_intensity": 0, "raman_active": true, "kinetic_energy": "Ge 80%, Na 15%"}, {"frequency_cm-1": 246, "symmetry": "A2", "relative_intensity": null, "raman_active": true, "kinetic_energy": "Ge 95%"}, {"frequency_cm-1": 259, "symmetry": "B2 (∥ b)", "relative_intensity": 0, "raman_active": true, "kinetic_energy": "N 63%, Ge 36%"}, {"frequency_cm-1": 269, "symmetry": "A1 (∥ c)", "relative_intensity": 0, "raman_active": true, "kinetic_energy": "N 50%, Na 29%, Ge 21%"}, {"frequency_cm-1": 298, "symmetry": "A2", "relative_intensity": null, "raman_active": true, "kinetic_energy": "Ge 69%, N 22%"}, {"frequency_cm-1": 307, "symmetry": "B2 (∥ b)", "relative_intensity": 14, "raman_active": true, "kinetic_energy": "Ge 47%, N 37%, Na 16%"}, {"frequency_cm-1": 316, "symmetry": "A1 (∥ c)", "relative_intensity": 23, "raman_active": true, "kinetic_energy": "N 86%"}, {"frequency_cm-1": 340, "symmetry": "B1 (∥ a)", "relative_intensity": 0, "raman_active": true, "kinetic_energy": "Ge 98%"}, {"frequency_cm-1": 343, "symmetry": "B2 (∥ b)", "relative_intensity": 1, "raman_active": true, "kinetic_energy": "N 63%, Ge 28%"}, {"frequency_cm-1": 359, "symmetry": "A1 (∥ c)", "relative_intensity": 6, "raman_active": true, "kinetic_energy": "Ge 56%, N 44%"}, {"frequency_cm-1": 382, "symmetry": "A2", "relative_intensity": null, "raman_active": true, "kinetic_energy": "N 71%, Ge 28%"}, {"frequency_cm-1": 390, "symmetry": "B1 (∥ a)", "relative_intensity": 40, "raman_active": true, "kinetic_energy": "N 88%"}, {"frequency_cm-1": 400, "symmetry": "B2 (∥ b)", "relative_intensity": 6, "raman_active": true, "kinetic_energy": "Ge 59%, N 41%"}, {"frequency_cm-1": 511, "symmetry": "B2 (∥ b)", "relative_intensity": 23, "raman_active": true, "kinetic_energy": "N 76%, Ge 23%"}, {"frequency_cm-1": 523, "symmetry": "A1 (∥ c)", "relative_intensity": 6, "raman_active": true, "kinetic_energy": "N 72%, Ge 27%"}, {"frequency_cm-1": 668, "symmetry": "A1 (∥ c)", "relative_intensity": 100, "raman_active": true, "kinetic_energy": "N 87%", "motion": "stretches Ge–N"}, {"frequency_cm-1": 703, "symmetry": "B1 (∥ a)", "relative_intensity": 66, "raman_active": true, "kinetic_energy": "N 92%", "motion": "stretches Ge–N"}, {"frequency_cm-1": 710, "symmetry": "B2 (∥ b)", "relative_intensity": 98, "raman_active": true, "kinetic_energy": "N 89%", "motion": "stretches Ge–N"}, {"frequency_cm-1": 731, "symmetry": "A2", "relative_intensity": null, "raman_active": true, "kinetic_energy": "N 96%", "motion": "stretches Ge–N"}, {"frequency_cm-1": 749, "symmetry": "A1 (∥ c)", "relative_intensity": 10, "raman_active": true, "kinetic_energy": "N 94%", "motion": "stretches Ge–N"}, {"frequency_cm-1": 789, "symmetry": "A2", "relative_intensity": null, "raman_active": true, "kinetic_energy": "N 94%", "motion": "stretches Ge–N"}, {"frequency_cm-1": 794, "symmetry": "B1 (∥ a)", "relative_intensity": 28, "raman_active": true, "kinetic_energy": "N 96%", "motion": "stretches Ge–N"}, {"frequency_cm-1": 796, "symmetry": "B2 (∥ b)", "relative_intensity": 0, "raman_active": true, "kinetic_energy": "N 98%", "motion": "stretches Ge–N"}, {"frequency_cm-1": 922, "symmetry": "B1 (∥ a)", "relative_intensity": 50, "raman_active": true, "kinetic_energy": "N 95%", "motion": "stretches Ge–N"}, {"frequency_cm-1": 923, "symmetry": "A2", "relative_intensity": null, "raman_active": true, "kinetic_energy": "N 95%", "motion": "stretches Ge–N"}]}, "structure": {"cell": {"a": 9.873, "b": 5.778, "c": 5.124}, "sites": [["Na", "4a", 0, 0.1623, 0], ["Ge", "8b", 0.1681, 0.3434, 0.4676], ["N", "4a", 0, 0.243, 0.5371], ["N", "8b", 0.2091, 0.3679, 0.1125]], "relaxed_in": "r²SCAN", "starting_structure": "a calculated one from the Materials Project"}, "ground_state": {"method": "r²SCAN", "program": "dft", "energy_above_hull_meV_per_atom": 0, "magnetic_order": "none"}, "notes_on_the_results": {"notes": ["The second strongest line, at 710 cm⁻¹, is 98% as strong as the strongest, so a small error could make them change places.", "The Born charges, as means over directions and each element's atoms, are 1.04 for Na, 3.32 for Ge and −2.56 for N. A line's dipole needn't follow from the mean Born charges, since their principal values run from −3.74 to −1.66 for N."]}, "run_times": {"this_property": ["r²SCAN DFPT Γ-point phonons, permittivity and Born charges with their ground state (12 atoms, 72 k-points, further k-points of its own for the field's response): 3.6 min on 4 vCPUs (AMD EPYC 7571)."]}}